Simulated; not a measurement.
{"material": "amorphous BeTiO₃ on Si", "family": "amorphous insulators on silicon, germanium and other cubic channels", "design": {"channel": "Si", "host": "Be", "guest": "Ti", "share": 0.5, "nitrogen": 0}, "what": "one cell of amorphous BeTiO₃", "formula": "Be24Ti24O72", "method": "Quenched from the melt with the learned potential PET-MAD, which also gave the vibrations, and relaxed with its cell in r²SCAN (our DFT code). The gap with vibrations is from one snapshot, so its difference from the gap at rest is noisy. A gap is at Γ. It passes over one filled level for every 20 anions, and up to as many empty ones that are spread over fewer than ten atoms. The optical permittivity is from r²SCAN in VASP.", "check_against_measurements": {"summary": "This method failed its check, against internal photoemission from one group on 12 channels and photoemission from seven groups on silicon. Between channels, a change in the insulator's conduction edge over the channel's valence edge was 0.68 eV off (root mean square), where 0.5 was allowed and predicting no change gives 0.70. A change of insulator was 0.69 eV off for electrons, against 0.64, and 0.87 for holes, against 0.92. Without silica, both were about twice as far off as predicting no change. Against internal photoemission, the conduction edges of insulators other than silica lay 0.5 eV too low on silicon, on average, and 0.5 eV too high on germanium. Barriers for holes were 0.7 eV too high on average, and Al₂O₃'s and HfO₂'s on silicon 0.9 to 2.3 eV too high. Nine of the alloy channels weren't compared, SiGe among them. The channel's gap, which the barrier for electrons subtracts, is unchecked, as are the density, the permittivity and the bonds.", "properties": {}}, "caveats": ["By our own rule, a cell is partly crystallised if its cations' strongest Bragg peak is over half a perfect crystal's. Glassy ones have 0.15 to 0.4 of it, and some lie between.", "The hybrid's gaps of these glasses can miss those of real films by about 2 eV either way. Silica's is 9.9 eV against a measured 8.9 (Afanas'ev and Stesmans, 2000)."], "quench_ps": 15.0, "partly_crystallised": false, "density_g_cm3": 3.183, "optical_permittivity_zz": 4.25, "gap_ev": {"r2scan": 3.389, "hse06": 4.631, "dielectric_dependent_pbe0": 5.258, "dielectric_dependent_pbe0_with_vibrations": 4.721}, "cations": {"Be": {"anions_around": 3.667, "median_bond_angstrom": 1.594}, "Ti": {"anions_around": 5.542, "median_bond_angstrom": 1.921}}, "largest_force_left_ev_angstrom": 0.037, "structure_from_learned_potential": {"lattice_angstrom": [[11.015, 0.0, 0.0], [0.0, 11.015, 0.0], [0.0, 0.0, 11.015]], "sites_fractional": [["O", 0.0834, 0.0157, 0.7202], ["Be", 0.2958, 0.0348, 0.3637], ["O", 0.4332, 0.0764, 0.3729], ["O", 0.6825, 0.2332, 0.2533], ["Be", 0.9381, 0.4879, 0.2813], ["O", 0.9968, 0.8778, 0.2347], ["Be", 0.1085, 0.1859, 0.4279], ["Ti", 0.6068, 0.6503, 0.8235], ["O", 0.1817, 0.5723, 0.5319], ["Be", 0.7784, 0.4499, 0.128], ["O", 0.7984, 0.1901, 0.9255], ["O", 0.0886, 0.2497, 0.7653], ["O", 0.7511, 0.3315, 0.6698], ["Ti", 0.1487, 0.1761, 0.1617], ["O", 0.6362, 0.0065, 0.2526], ["O", 0.309, 0.4895, 0.7587], ["O", 0.9509, 0.6601, 0.5006], ["O", 0.6974, 0.3822, 0.0199], ["Ti", 0.2309, 0.6231, 0.7081], ["Ti", 0.056, 0.3191, 0.9069], ["O", 0.1381, 0.8915, 0.9207], ["O", 0.5362, 0.7628, 0.7182], ["O", 0.2558, 0.8979, 0.3959], ["O", 0.4903, 0.8013, 0.3657], ["O", 0.2375, 0.1405, 0.4343], ["Be", 0.8007, 0.4791, 0.9307], ["Ti", 0.3375, 0.4378, 0.2291], ["O", 0.5448, 0.4682, 0.6971], ["Be", 0.4574, 0.6848, 0.2973], ["Be", 0.0279, 0.9521, 0.8379], ["O", 0.6164, 0.2738, 0.8271], ["Ti", 0.6436, 0.8936, 0.6511], ["O", 0.9234, 0.6248, 0.2398], ["Be", 0.2939, 0.4996, 0.4576], ["Ti", 0.9305, 0.7812, 0.6213], ["O", 0.7566, 0.9101, 0.072], ["O", 0.0585, 0.6103, 0.7607], ["Be", 0.5872, 0.4261, 0.0958], ["O", 0.1651, 0.43, 0.1911], ["Ti", 0.9419, 0.7491, 0.3458], ["O", 0.7683, 0.7784, 0.6471], ["O", 0.4929, 0.6884, 0.1624], ["O", 0.0491, 0.2172, 0.5495], ["Ti", 0.5404, 0.9479, 0.4065], ["O", 0.3326, 0.0868, 0.9486], ["Ti", 0.8476, 0.2194, 0.2767], ["O", 0.2553, 0.7921, 0.1312], ["Be", 0.8225, 0.9592, 0.4475], ["O", 0.9723, 0.4461, 0.6174], ["Be", 0.614, 0.1302, 0.1862], ["Ti", 0.2216, 0.7557, 0.4843], ["O", 0.4245, 0.8488, 0.9583], ["O", 0.4894, 0.9215, 0.5733], ["O", 0.0638, 0.2339, 0.2998], ["O", 0.5664, 0.1707, 0.0548], ["Ti", 0.4118, 0.2153, 0.0114], ["Be", 0.1443, 0.2755, 0.639], ["O", 0.4741, 0.5973, 0.9236], ["O", 0.1319, 0.8078, 0.6112], ["O", 0.3924, 0.3151, 0.8701], ["O", 0.6904, 0.9639, 0.5019], ["O", 0.2764, 0.2849, 0.6148], ["Be", 0.033, 0.5329, 0.506], ["Ti", 0.634, 0.3833, 0.3488], ["O", 0.8766, 0.3827, 0.2103], ["O", 0.6485, 0.4751, 0.2135], ["O", 0.8645, 0.1122, 0.1428], ["Ti", 0.8305, 0.857, 0.9377], ["Ti", 0.8783, 0.3083, 0.5729], ["O", 0.0217, 0.4577, 0.3862], ["Be", 0.8993, 0.1162, 0.0021], ["Be", 0.1191, 0.3832, 0.3196], ["Be", 0.9756, 0.4957, 0.7481], ["O", 0.4008, 0.4503, 0.5368], ["O", 0.4671, 0.3349, 0.3273], ["O", 0.9368, 0.763, 0.0165], ["O", 0.1991, 0.0328, 0.2183], ["O", 0.2434, 0.697, 0.8594], ["O", 0.3417, 0.7138, 0.6018], ["O", 0.362, 0.5743, 0.331], ["Be", 0.417, 0.8282, 0.657], ["Ti", 0.418, 0.345, 0.6874], ["O", 0.2997, 0.239, 0.1413], ["Be", 0.1615, 0.5078, 0.0701], ["Ti", 0.3738, 0.2498, 0.4559], ["O", 0.9322, 0.4231, 0.8643], ["O", 0.2526, 0.3765, 0.3812], ["O", 0.6802, 0.0132, 0.7597], ["Ti", 0.3011, 0.9303, 0.8957], ["O", 0.3009, 0.5557, 0.0759], ["O", 0.7971, 0.8375, 0.337], ["O", 0.9336, 0.8986, 0.5132], ["O", 0.1236, 0.7252, 0.3478], ["O", 0.8784, 0.1544, 0.6693], ["O", 0.9599, 0.8177, 0.7964], ["O", 0.4899, 0.2389, 0.5774], ["O", 0.8301, 0.551, 0.045], ["Be", 0.9328, 0.6334, 0.0871], ["Be", 0.6602, 0.4039, 0.7557], ["Be", 0.1793, 0.9267, 0.6778], ["Ti", 0.1624, 0.8606, 0.2438], ["O", 0.7191, 0.5209, 0.8209], ["O", 0.9233, 0.0031, 0.9193], ["O", 0.0686, 0.6038, 0.0294], ["O", 0.6997, 0.756, 0.8946], ["O", 0.8547, 0.0725, 0.3631], ["O", 0.312, 0.9165, 0.7292], ["O", 0.4506, 0.3954, 0.0783], ["Be", 0.6709, 0.2547, 0.9654], ["Be", 0.5309, 0.4948, 0.5592], ["O", 0.1826, 0.4119, 0.9533], ["O", 0.0453, 0.1957, 0.0244], ["Be", 0.0177, 0.1303, 0.6762], ["Ti", 0.355, 0.4727, 0.9298], ["Ti", 0.0733, 0.7205, 0.9053], ["Ti", 0.3873, 0.713, 0.0519], ["Ti", 0.7411, 0.1693, 0.7704], ["Ti", 0.7982, 0.9618, 0.2201], ["O", 0.6255, 0.4961, 0.4618], ["O", 0.7994, 0.3138, 0.4291]]}, "structure_after_r2scan": {"lattice_angstrom": [[11.017, -0.156, 0.003], [-0.156, 10.832, 0.216], [0.003, 0.216, 11.011]], "sites_fractional": [["O", 0.0945, 0.042, 0.7105], ["Be", 0.2948, 0.0382, 0.3552], ["O", 0.4341, 0.0803, 0.3673], ["O", 0.6778, 0.2296, 0.2636], ["Be", 0.9373, 0.4884, 0.2768], ["O", 0.0081, 0.8781, 0.2209], ["Be", 0.1087, 0.184, 0.432], ["Ti", 0.6075, 0.6478, 0.8212], ["O", 0.1823, 0.5744, 0.5295], ["Be", 0.7791, 0.4505, 0.1237], ["O", 0.7987, 0.191, 0.928], ["O", 0.0881, 0.2718, 0.7769], ["O", 0.7505, 0.328, 0.6736], ["Ti", 0.1453, 0.1934, 0.167], ["O", 0.6373, 0.9966, 0.2559], ["O", 0.3104, 0.4867, 0.759], ["O", 0.9691, 0.6814, 0.4957], ["O", 0.6971, 0.3786, 0.0209], ["Ti", 0.2323, 0.621, 0.7086], ["Ti", 0.0495, 0.3309, 0.9104], ["O", 0.1376, 0.8937, 0.909], ["O", 0.5337, 0.7583, 0.712], ["O", 0.2659, 0.8937, 0.3796], ["O", 0.4945, 0.7948, 0.3793], ["O", 0.2346, 0.1309, 0.4383], ["Be", 0.7994, 0.4796, 0.9255], ["Ti", 0.3386, 0.4337, 0.2308], ["O", 0.5383, 0.4575, 0.6964], ["Be", 0.4616, 0.6822, 0.3055], ["Be", 0.0332, 0.9672, 0.8343], ["O", 0.6109, 0.2634, 0.832], ["Ti", 0.6447, 0.8905, 0.6523], ["O", 0.9178, 0.6243, 0.2295], ["Be", 0.2894, 0.4955, 0.4564], ["Ti", 0.9319, 0.7934, 0.6243], ["O", 0.7635, 0.8978, 0.0799], ["O", 0.0558, 0.6199, 0.753], ["Be", 0.5899, 0.4232, 0.096], ["O", 0.1614, 0.4166, 0.188], ["Ti", 0.9568, 0.7447, 0.3294], ["O", 0.7714, 0.7734, 0.6401], ["O", 0.5003, 0.6968, 0.1707], ["O", 0.0397, 0.2017, 0.549], ["Ti", 0.5362, 0.9481, 0.4122], ["O", 0.3356, 0.0772, 0.9613], ["Ti", 0.845, 0.2213, 0.2795], ["O", 0.2693, 0.8142, 0.1031], ["Be", 0.8247, 0.9613, 0.4549], ["O", 0.9644, 0.4544, 0.6118], ["Be", 0.6108, 0.1261, 0.1959], ["Ti", 0.2138, 0.7592, 0.4812], ["O", 0.4439, 0.8437, 0.9444], ["O", 0.489, 0.9322, 0.579], ["O", 0.0572, 0.2344, 0.3068], ["O", 0.5678, 0.1656, 0.0637], ["Ti", 0.4141, 0.211, 0.0193], ["Be", 0.1365, 0.199, 0.6682], ["O", 0.4767, 0.5981, 0.9259], ["O", 0.1333, 0.8346, 0.5982], ["O", 0.3866, 0.3108, 0.8771], ["O", 0.689, 0.9636, 0.501], ["O", 0.2696, 0.2502, 0.6346], ["Be", 0.0343, 0.5381, 0.5035], ["Ti", 0.6329, 0.3834, 0.351], ["O", 0.8794, 0.3836, 0.2045], ["O", 0.6527, 0.4752, 0.2113], ["O", 0.8572, 0.1131, 0.1449], ["Ti", 0.8284, 0.8652, 0.9372], ["Ti", 0.8794, 0.3063, 0.5754], ["O", 0.0217, 0.466, 0.3825], ["Be", 0.9011, 0.1203, 0.0051], ["Be", 0.1142, 0.3828, 0.3225], ["Be", 0.9712, 0.5013, 0.7408], ["O", 0.3891, 0.4349, 0.5396], ["O", 0.4633, 0.3362, 0.3282], ["O", 0.9385, 0.7649, 0.0037], ["O", 0.1989, 0.0431, 0.2195], ["O", 0.245, 0.6948, 0.8571], ["O", 0.3341, 0.7238, 0.6023], ["O", 0.3627, 0.5697, 0.3327], ["Be", 0.4135, 0.835, 0.6609], ["Ti", 0.4042, 0.3298, 0.6944], ["O", 0.3041, 0.2429, 0.1442], ["Be", 0.1645, 0.5106, 0.072], ["Ti", 0.3712, 0.2451, 0.463], ["O", 0.9262, 0.4332, 0.8607], ["O", 0.2454, 0.3719, 0.3847], ["O", 0.684, 0.0015, 0.7675], ["Ti", 0.3088, 0.9226, 0.9048], ["O", 0.3057, 0.5579, 0.0835], ["O", 0.8228, 0.8433, 0.357], ["O", 0.9297, 0.9489, 0.5535], ["O", 0.1344, 0.7221, 0.3285], ["O", 0.8666, 0.1462, 0.6661], ["O", 0.9622, 0.8331, 0.7871], ["O", 0.4864, 0.2322, 0.5809], ["O", 0.8285, 0.5543, 0.0364], ["Be", 0.9336, 0.6347, 0.0783], ["Be", 0.6541, 0.3975, 0.7543], ["Be", 0.1877, 0.9419, 0.6766], ["Ti", 0.1747, 0.8653, 0.2269], ["O", 0.7132, 0.5174, 0.8172], ["O", 0.9299, 0.0109, 0.9197], ["O", 0.0725, 0.6094, 0.0321], ["O", 0.7029, 0.7583, 0.8856], ["O", 0.8555, 0.0739, 0.3652], ["O", 0.315, 0.923, 0.7353], ["O", 0.4537, 0.3966, 0.0785], ["Be", 0.6704, 0.2495, 0.9684], ["Be", 0.5217, 0.4836, 0.5602], ["O", 0.1842, 0.4224, 0.9561], ["O", 0.0428, 0.201, 0.0324], ["Be", 0.9778, 0.0726, 0.6175], ["Ti", 0.3536, 0.471, 0.9323], ["Ti", 0.0744, 0.7253, 0.8989], ["Ti", 0.4017, 0.7141, 0.0523], ["Ti", 0.7382, 0.1662, 0.7747], ["Ti", 0.7975, 0.9609, 0.2259], ["O", 0.6144, 0.4952, 0.4602], ["O", 0.8007, 0.318, 0.4297]]}, "run_times": ["r²SCAN and HSE06 on the channel's crystal in our DFT code (8 atoms): 26 s on 16 vCPUs (Intel Xeon).", "melt, quench and vibrations of the glass with PET-MAD, 6 runs (120 atoms): 2,001 to 2,997 s each on 4 vCPUs (AMD EPYC, Intel Xeon).", "r²SCAN relaxation of the glass in our DFT code, 6 runs (120 atoms): 255 to 1,014 s each on 16 vCPUs (AMD EPYC, Intel Xeon).", "levels of the glass in our DFT code, once with HSE06 and twice with dielectric-dependent PBE0, 6 runs (120 atoms): 254 to 688 s each on 16 vCPUs (AMD EPYC, Intel Xeon).", "melt and quench of the insulator on the channel with PET-MAD, 10 runs (234 atoms): 1,028 to 6,361 s each on 16 vCPUs (AMD EPYC).", "r²SCAN relaxation of the stack in our DFT code, 10 runs (234 atoms): 130 to 381 s each on 16 vCPUs (AMD EPYC, Intel Xeon)."]}